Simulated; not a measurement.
{"formula": "Fr2NpO4", "space_group": "I4/mmm", "property": "band gap", "method": {"name": "HSE06, without phonons or spin–orbit coupling", "program": "dft", "known_error": "We have no test on such magnets, and in our tests on four magnetic dioxides of actinides HSE06 missed the measured gap by 0.3 eV on average."}, "notes": ["Whether the gap is direct is judged in the zone of the magnetic cell, which is twice as large as the crystal's primitive cell and folds its bands.", "Spin–orbit coupling, which is left out, splits a partly filled f shell, and may change this gap markedly.", "The remaining notes are on the crystal's structure and ground state.", "Nearly all the compounds of Fr from which the hull is built are copies of like elements' compounds, so a missing competing phase is likelier than usual.", "A partly filled 5f shell has several states in r²SCAN, and a calculation can end in one that is up to 0.1 eV per atom above the lowest, with another gap and another ranking of the magnetic orders.", "The ground state's moments on neptunium are the spins alone, without the orbital moments that spin–orbit coupling brings. The real moments on neptunium, and their order, may be quite different, or they may vanish.", "r²SCAN puts the filled 5f levels of neptunium too high and the empty ones too low, so the real gap may be much wider than r²SCAN's, as it was by 1.5 to 2 eV in our tests of three dioxides.", "r²SCAN can choose the wrong magnetic order, or give one to a crystal that really has none."], "structure": {"cell": {"a": 4.394, "c": 15.556}, "sites": [["Fr", "4e", 0, 0, 0.3456], ["Np", "2a", 0, 0, 0], ["O", "4c", 0, 0.5, 0], ["O", "4e", 0, 0, 0.1217]], "relaxed_in": "r²SCAN", "starting_structure": "a guess, made by putting other elements into another crystal's structure, with its cell estimated from like compounds, by learned potentials and a fit to DFT's volumes"}, "values": {"band_gap_eV": 3.31, "gap_type": "direct", "least_direct_gap_eV": 3.31, "band_gap_with_spin_orbit_eV": null}, "ground_state": {"method": "r²SCAN", "program": "dft", "energy_above_hull_meV_per_atom": 0, "band_gap_eV": 1.66, "band_gap_with_spin_orbit_eV": 1.13, "magnetic_order": "antiferromagnetic"}, "notes_on_the_results": {"notes": ["HSE06 with spin–orbit coupling isn't set up here for magnets. The change that the coupling makes in r²SCAN would leave a gap of 2.78 eV, but what it does to this partly filled shell there needn't hold in HSE06."]}, "run_times": {"this_property": ["HSE06 single point with band energies, 2 runs (14 atoms, 36 k-points, bands at 4 k-points, spin-polarised): 5.6 to 8.2 min each on 32 vCPUs (AMD EPYC).", "PBEsol+U single point, 2 runs (14 atoms, 15 k-points, spin-polarised): 15 to 19 s each on 4 vCPUs (Intel Xeon).", "PBEsol+U search for the lowest filling of the orbitals (14 atoms, 15 k-points, spin-polarised, light settings): 12 s on 4 vCPUs (Intel Xeon).", "Together these used 7.4 vCPU-hours."]}}